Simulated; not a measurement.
{"formula": "Sr2AuAs", "space_group": "Amm2", "property": "Mössbauer parameters", "of": {"nucleus": "197Au"}, "method": {"name": "r²SCAN+rVV10", "program": "dft", "known_error": "Those of linear gold(I) were 11 to 38% too small, and those of square-planar gold(III) up to 1.9 mm/s off, most of all where the measured one is near zero."}, "notes": ["Spin–orbit coupling is left out, which can move the gradients at and beside Au. In our tests it moved some heavy elements' by next to nothing, and Bi's in Bi₂Se₃ by over half.", "The line was fitted to shifts from −1.47 to +2.45 mm/s, so one outside that range may be further off."], "caution": "The crystal's structure or ground state is in some doubt; see the notes after the results.", "structure": {"cell": {"a": 4.585, "b": 4.275, "c": 11.576}, "sites": [["Sr", "2a", 0, 0, 0], ["Sr", "2b", 0.5, 0, 0.272], ["Au", "2a", 0, 0, 0.7198], ["As", "2b", 0.5, 0, 0.5533]], "relaxed_in": "r²SCAN+rVV10", "starting_structure": "a calculated one from the Alexandria database"}, "values": {"sites": {"Au": {"isomer_shift_mm_per_s": null, "quadrupole_splitting_mm_per_s": 4.22, "Vzz_1e21_V_per_m2": 39.4, "asymmetry": 0.23, "Vzz_axis": "along b"}}}, "ground_state": {"method": "r²SCAN+rVV10", "program": "dft", "energy_above_hull_meV_per_atom": 71, "magnetic_order": "none"}, "notes_on_the_results": {"notes": ["The parameters are for atoms at rest. Velocities are for the γ ray of 77.3 keV. The splitting has the sign of eQVzz, for the ground level's tabulated quadrupole moment Q of +547 mb (Stone, IAEA, INDC(NDS)-0833, 2021).", "At Au the isomer shift comes out as +6.80 mm/s.", "By Löwdin's projections in the DFT code, Au's d orbitals hold 9.68 electrons, and dxy + dx²−y² − (dxz + dyz)/2 − dz² is 0.00, with z along the axis of Vzz. These counts move charge from anions to cations, so they compare only between sites with like neighbours, and to about 0.03 electron. A positive imbalance makes Vzz more positive, but uneven p orbitals, which aren't counted, often outweigh it.", "The isomer shift is against a source in Pt, from the density at the nucleus by a straight line that is fitted to the measured shifts of 12 sites. It misses those by nearly a fifth of their range, so the shift isn't given as a value.", "The remaining notes are on the crystal's structure and ground state.", "Another structure of this formula, one from the Materials Project in space group Fm-3m, lies 33 meV per atom below the crystal.", "The ground state's bands, in r²SCAN+rVV10, touch or overlap only slightly, and that functional can close a real gap."]}, "run_times": {"this_property": ["r²SCAN+rVV10 single point with electric field gradients (4 atoms, 9,000 k-points): 3.0 min on 4 vCPUs (Intel Xeon).", "r²SCAN+rVV10 single point with electric field gradients on a coarser k-mesh as a check (4 atoms, 3,600 k-points): 39 s on 4 vCPUs (Intel Xeon).", "r²SCAN+rVV10 single point (4 atoms, 1,920 k-points): 28 s on 16 vCPUs (Intel Xeon).", "Together these used 22 vCPU-minutes."]}}